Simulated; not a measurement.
{"subject": "Diffusion of Sc along the coincidence interface of Rh(111) with β-Si3N4(0001)", "series": ["Solutes and the host's own atoms diffusing along the coincidence interface of Rh(111) with β-Si3N4(0001), in which the moving element changes", "Diffusion of Sc along interfaces of Rh (fcc), in which the liner or cap changes"], "method": "Plane-wave PAW r²SCAN, at a cutoff of 510 eV, with no spin–orbit coupling, zero-point energy, tunnelling or entropy. The periodic cell has 293 sites and one defect, 13.4 Å from its images. Its size is fixed, as are the atoms at its second interface, 10.7 Å away through the Rh and 12.0 Å on the other side. The perfect crystal's cell has 108 sites, and meshes that are about as dense. A learned potential proposed the defect's forms and the hops between them, some of several atoms at once, from 4.4 Å into the Rh, where heights are negative, to 1.0 Å beyond the interface. The guest wasn't tried on the sites of the Si3N4 or inside that, where it may lie lower. An optimiser of ours then relaxed on r²SCAN's forces the forms that might be lowest, and the forms and saddles of the lowest routes, aiming at 0.03 eV/Å, on 2 k-points and with a Gaussian smearing of 0.25 eV. Those runs had no spin. It passed by those of the host's hops that the potential, corrected by the case's DFT results, put about 0.3 eV or more under their route's top. Hops in which atoms pass from site to site in a ring round the cell were left out. Each relaxed hop was traced from end to end, in steps that move no atom by more than about 1 Å, so a short one may have no points but its ends and its top. No frequencies were calculated. Each energy is a single point on 19 k-points, with a search for lower electronic states, extrapolated from a smearing of 0.15 eV. There the program solves a few k-points and interpolates to the rest, and the search's trials take a coarser mesh. The other methods are such single points on r²SCAN's deciding structures, on 19 k-points, scaled to their own volume of Rh: PBEsol (480 eV, lengths × 0.9943) and RPBE (480 eV, lengths × 1.0142). Lengths, charges and moments are r²SCAN's. A route is a chain of hops that carries Sc on without end, at least partly along the named direction, and its migration barrier is its highest point over that defect's lowest form. A guest and its vacancy or extra atom travel together, within about half the cell's width, so routes on which they part are left out. Each activation energy counts from the lowest state in its own cell, so where the interface binds the mover it can have a higher one than the crystal and still carry more. An activation energy adds the cost of forming that defect from the lowest state of Sc in the same cell, with the host's atoms taken from or given to the perfect crystal.", "known_errors": "In random cases without a gap, a second search, twice as hard and on another potential, changed the easiest direction's value by 0.03 eV on average (2% of the mean value), and by over 0.1 eV in 4 of 32, and the other direction's by 0.02 eV on average (1% of the mean value), and by over 0.1 eV in 3 of 32. In tests, mostly of metals' grain boundaries, a new search in a cell of about twice the area changed the easiest direction's value by 0.15 eV on average (8% of the mean value), and by over 0.1 eV in 7 of 12, and the other direction's by 0.13 eV on average (6% of the mean value), and by over 0.1 eV in 3 of 11. One ordered boundary or interface at 0 K isn't a real one, which is more disordered and has many routes.", "lab_check": "This sort missed its lab check, of activation energies along wires' interfaces. Differences between liners or caps were off by 0.39 eV, or 128% of their measured size. Real liners and caps are often amorphous, and ours are crystals.", "clean_interface": {"method": "r²SCAN", "surface_cells_of_wire_and_partner": [25, 3], "angle_between_their_shortest_lattice_vectors_deg": 30.0, "wire_strain_percent": 0, "partner_principal_strains_percent": [2.0, 2.0], "wire_thickness_A": 10.7, "partner_thickness_A": 12.0, "wire_atoms_in_a_full_layer": 25, "wire_atoms_added_at_the_interface": 0, "wires_outer_layers": [{"atoms": 25, "spacing_from_the_partners_first_layer_A": 1.95}], "pairs_across_the_interface": {"Rh-N": {"shortest_A": 2.08, "within_2.56_A": {"pairs_per_nm2": 11.5, "mean_A": 2.2}}, "Rh-Si": {"shortest_A": 2.26, "within_3.04_A": {"pairs_per_nm2": 19.2, "mean_A": 2.67}}}, "work_of_separation_J_m2": 2.5, "work_of_parting_one_layer_within_the_wire_J_m2": 3.88, "found_by": "learned potentials' searches over translations and the number of the wire's atoms, with the lowest forms relaxed in r²SCAN. The orientation and termination were chosen, and the interface was kept sharp."}, "in_the_perfect_crystal": [{"defect": "Sc on a site", "searched": {"PET-MAD": {"starts": 5, "forms": 1}, "r²SCAN": {"forms": 1}}, "forms": [{"form": "A", "Sc": {"neighbours_A": {"Rh": [2.71, 2.71, 2.71, 2.71, 2.71, 2.71, 2.71, 2.71, 2.71, 2.71, 2.71, 2.71]}, "next_atom_beyond_those_A": 3.78, "Voronoi_volume_A3": 14.1, "from_the_nearest_Rh_site_A": 0.0, "Bader_charge_e": 1.57}, "over_the_lowest_form_eV": {"r²SCAN": 0.0}}], "lowest_form_over_the_lowest_state_of_Sc_here_eV": {"r²SCAN": 0.0, "PBEsol": 0.0, "RPBE": 0.0}}, {"defect": "Sc in place of Rh, with one Rh vacancy", "searched": {"PET-MAD": {"starts": 20, "forms": 4, "paths": 8}, "r²SCAN": {"forms": 3, "paths": 2}}, "forms": [{"form": "A", "Sc": {"neighbours_A": {"Rh": [2.69, 2.69, 2.69, 2.69, 2.71, 2.71, 2.73, 2.73, 2.73, 2.73, 2.73, 2.78]}, "next_atom_beyond_those_A": 3.75, "Voronoi_volume_A3": 14.2, "from_the_nearest_Rh_site_A": 0.05, "Bader_charge_e": 1.58}, "emptiest_Rh_site_before_it_was_emptied": {"neighbours_A": {"Rh": [2.69, 2.69, 2.69, 2.69, 2.69, 2.69, 2.69, 2.69, 2.69, 2.69, 2.69, 2.69]}, "next_atom_beyond_those_A": 3.8, "Voronoi_volume_A3": 13.7}, "nearest_atom_to_that_site_now_A": 2.59, "Sc_to_that_A": 5.32, "over_the_lowest_form_eV": {"r²SCAN": 0.0}}, {"form": "B", "Sc": {"neighbours_A": {"Rh": [2.65, 2.65, 2.65, 2.65, 2.71, 2.71, 2.79, 2.79, 2.79, 2.79, 2.87]}, "next_atom_beyond_those_A": 3.61, "Voronoi_volume_A3": 15.7, "from_the_nearest_Rh_site_A": 0.19, "Bader_charge_e": 1.59}, "emptiest_Rh_site_before_it_was_emptied": {"neighbours_A": {"Rh": [2.69, 2.69, 2.69, 2.69, 2.69, 2.69, 2.69, 2.69, 2.69, 2.69, 2.69, 2.69]}, "next_atom_beyond_those_A": 3.8, "Voronoi_volume_A3": 13.7}, "nearest_atom_to_that_site_now_A": 2.5, "Sc_to_that_A": 2.5, "over_the_lowest_form_eV": {"r²SCAN": 0.03}}, {"form": "C", "Sc": {"neighbours_A": {"Rh": [2.7, 2.7, 2.71, 2.71, 2.71, 2.71, 2.72, 2.72, 2.72, 2.72, 2.73, 2.73]}, "next_atom_beyond_those_A": 3.78, "Voronoi_volume_A3": 14.1, "from_the_nearest_Rh_site_A": 0.01, "Bader_charge_e": 1.57}, "emptiest_Rh_site_before_it_was_emptied": {"neighbours_A": {"Rh": [2.69, 2.69, 2.69, 2.69, 2.69, 2.69, 2.69, 2.69, 2.69, 2.69, 2.69, 2.69]}, "next_atom_beyond_those_A": 3.8, "Voronoi_volume_A3": 13.7}, "nearest_atom_to_that_site_now_A": 2.63, "Sc_to_that_A": 4.65, "over_the_lowest_form_eV": {"r²SCAN": 0.16}}], "lowest_form_over_the_lowest_state_of_Sc_here_eV": {"r²SCAN": 1.68, "PBEsol": 1.92, "RPBE": 1.59}, "main_hops": [{"hop": 1, "between_forms": ["B", "B"], "atoms_that_move_A": [["Sc", 2.3]], "Sc_at_the_top": {"neighbours_A": {"Rh": [2.47, 2.47, 2.47, 2.47]}, "next_atom_beyond_those_A": 2.96, "Voronoi_volume_A3": 17.5, "Bader_charge_e": 1.59}, "top_over_its_two_ends_eV": {"r²SCAN": [0.71, 0.71]}, "top_over_the_lowest_form_eV": {"r²SCAN": 0.74}}, {"hop": 2, "between_forms": ["B", "C"], "atoms_that_move_A": [["Rh", 2.59]], "Rh_at_the_top": {"neighbours_A": {"Rh": [2.46, 2.46, 2.47, 2.48]}, "next_atom_beyond_those_A": 2.86, "Voronoi_volume_A3": 17.2, "Bader_charge_e": 0.03}, "top_over_its_two_ends_eV": {"r²SCAN": [1.8, 1.66]}, "top_over_the_lowest_form_eV": {"r²SCAN": 1.83}}], "lowest_route_in_any_direction": {"hops_in_a_repeat": 7, "repeat_A": 2.69, "highest_hop": 2, "migration_barrier_eV": {"r²SCAN": 1.83, "PBEsol": 1.93, "RPBE": 1.66}}}, {"defect": "Sc as an interstitial, or on a site beside an interstitial Rh atom", "not_calculated": "The learned potential put this defect's forms, and any routes that it found, over 1 eV above another's."}], "at_the_interface": [{"defect": "Sc on a site", "searched": {"PET-MAD": {"starts": 34, "forms": 18}, "r²SCAN": {"forms": 2}}, "forms": [{"form": "A", "Sc": {"height_A": -0.1, "neighbours_A": {"N": [2.29, 2.41, 2.53], "Rh": [2.64, 2.67, 2.82, 2.86], "Si": [2.78, 2.92]}, "next_atom_beyond_those_A": 3.06, "Voronoi_volume_A3": 15.2, "from_the_nearest_Rh_site_A": 1.01, "Bader_charge_e": 1.73}, "over_the_lowest_form_eV": {"r²SCAN": 0.0}}], "lowest_form_over_the_lowest_state_of_Sc_here_eV": {"r²SCAN": 0.19, "PBEsol": 0.14, "RPBE": 0.11}}, {"defect": "Sc in place of Rh, with one Rh vacancy", "searched": {"PET-MAD": {"starts": 292, "forms": 255, "paths": 251}, "r²SCAN": {"forms": 17, "paths": 13, "further_tops_looked_at": 6}}, "forms": [{"form": "A", "Sc": {"height_A": -0.31, "neighbours_A": {"N": [2.26, 2.5, 2.86], "Rh": [2.63, 2.63, 2.72, 2.8]}, "next_atom_beyond_those_A": 3.03, "Voronoi_volume_A3": 16.5, "from_the_nearest_Rh_site_A": 0.89, "Bader_charge_e": 1.73}, "emptiest_Rh_site_before_it_was_emptied": {"height_A": -0.85, "neighbours_A": {"N": [2.32, 2.78], "Si": [2.41, 2.8], "Rh": [2.55, 2.63, 2.66, 2.68, 2.71, 2.77, 2.85, 2.88, 2.94]}, "next_atom_beyond_those_A": 3.52, "Voronoi_volume_A3": 13.5}, "nearest_atom_to_that_site_now_A": 2.15, "Sc_to_that_A": 2.15, "over_the_lowest_form_eV": {"r²SCAN": 0.0}}, {"form": "B", "Sc": {"height_A": -0.12, "neighbours_A": {"N": [2.25, 2.36, 2.46], "Rh": [2.54, 2.63], "Si": [2.82]}, "next_atom_beyond_those_A": 2.97, "Voronoi_volume_A3": 16.5, "from_the_nearest_Rh_site_A": 1.46, "Bader_charge_e": 1.77}, "emptiest_Rh_site_before_it_was_emptied": {"height_A": -0.9, "neighbours_A": {"N": [2.08]}, "next_atom_beyond_those_A": 2.64, "Voronoi_volume_A3": 14.3}, "nearest_atom_to_that_site_now_A": 1.64, "Sc_to_that_A": 1.64, "host_atoms_well_off_their_sites": 1, "over_the_lowest_form_eV": {"r²SCAN": 1.37}}, {"form": "C", "Sc": {"height_A": -0.63, "neighbours_A": {"N": [2.11]}, "next_atom_beyond_those_A": 2.66, "Voronoi_volume_A3": 16.2, "from_the_nearest_Rh_site_A": 0.37, "Bader_charge_e": 1.7}, "emptiest_Rh_site_before_it_was_emptied": {"height_A": -1.17, "neighbours_A": {"Si": [2.26], "Rh": [2.57, 2.58, 2.63, 2.64, 2.65, 2.67, 2.67, 2.68, 2.88]}, "next_atom_beyond_those_A": 3.03, "Voronoi_volume_A3": 13.5}, "nearest_atom_to_that_site_now_A": 1.94, "Sc_to_that_A": 4.38, "host_atoms_well_off_their_sites": 1, "over_the_lowest_form_eV": {"r²SCAN": 1.47}}], "lowest_form_over_the_lowest_state_of_Sc_here_eV": {"r²SCAN": 0.69, "PBEsol": 0.74, "RPBE": 0.55}, "main_hops": [{"hop": 1, "between_forms": ["one that isn't listed", "C"], "atoms_that_move_A": [["Rh", 1.91], ["Sc", 1.07]], "Sc_at_the_top": {"height_A": -0.21, "neighbours_A": {"N": [2.21, 2.5, 2.61], "Rh": [2.54, 2.63]}, "next_atom_beyond_those_A": 2.99, "Voronoi_volume_A3": 16.6, "Bader_charge_e": 1.76}, "top_over_the_lowest_form_eV": {"r²SCAN": 2.21}}, {"hop": 2, "between_forms": ["one that isn't listed", "one that isn't listed"], "atoms_that_move_A": [["Rh", 2.42]], "Rh_at_the_top": {"height_A": -1.05, "neighbours_A": {"Si": [2.24], "N": [2.32], "Rh": [2.48, 2.67, 2.76], "Sc": [2.49]}, "next_atom_beyond_those_A": 2.92, "Voronoi_volume_A3": 16.1, "Bader_charge_e": -0.57}, "top_over_the_lowest_form_eV": {"r²SCAN": 2.21}}, {"hop": 3, "between_forms": ["B", "C"], "atoms_that_move_A": [["Rh", 1.8], ["Sc", 1.17], ["Rh", 0.87]], "Sc_at_the_top": {"height_A": -0.63, "neighbours_A": {"N": [2.11]}, "next_atom_beyond_those_A": 2.68, "Voronoi_volume_A3": 16.0, "Bader_charge_e": 1.7}, "top_over_its_two_ends_eV": {"r²SCAN": [0.89, 0.79]}, "top_over_the_lowest_form_eV": {"r²SCAN": 2.26}}], "lowest_route_along_[-101]": {"hops_in_a_repeat": 28, "repeat_A": {"[-101]": 6.72, "[1-21]": 11.63}, "highest_hop": 3, "migration_barrier_eV": {"r²SCAN": 2.26, "PBEsol": 2.36, "RPBE": 2.04}}, "lowest_route_along_[1-21]": {"hops_in_a_repeat": 28, "repeat_A": {"[-101]": 6.72, "[1-21]": 11.63}, "highest_hop": 3, "migration_barrier_eV": {"r²SCAN": 2.26, "PBEsol": 2.36, "RPBE": 2.04}}}, {"defect": "Sc as an interstitial, or on a site beside an interstitial Rh atom", "searched": {"PET-MAD": {"starts": 270, "forms": 119, "paths": 947}, "r²SCAN": {"forms": 20, "paths": 16, "further_tops_looked_at": 19}}, "forms": [{"form": "A", "Sc": {"height_A": 1.34, "neighbours_A": {"N": [2.21, 2.27, 2.4, 2.53, 2.64, 2.68], "Rh": [2.63], "Si": [2.73]}, "next_atom_beyond_those_A": 2.8, "Voronoi_volume_A3": 14.0, "from_the_nearest_Rh_site_A": 2.45, "Bader_charge_e": 1.77}, "over_the_lowest_form_eV": {"r²SCAN": 0.0}}, {"form": "B", "Sc": {"height_A": -1.12, "neighbours_A": {"Rh": [2.44, 2.58, 2.6, 2.66, 2.68, 2.69, 2.69, 2.77, 2.79, 2.8], "N": [2.6], "Si": [2.77]}, "next_atom_beyond_those_A": 3.52, "Voronoi_volume_A3": 13.6, "from_the_nearest_Rh_site_A": 0.23, "Bader_charge_e": 1.55}, "Rh_atom_farthest_off_a_site": {"height_A": 1.18, "neighbours_A": {"N": [2.06, 2.25, 2.31], "Si": [2.36, 2.61], "Sc": [2.44]}, "next_atom_beyond_those_A": 2.82, "Voronoi_volume_A3": 14.4, "from_the_nearest_Rh_site_A": 2.21}, "Sc_to_that_A": 2.44, "host_atoms_well_off_their_sites": 1, "over_the_lowest_form_eV": {"r²SCAN": 2.54}}, {"form": "C", "Sc": {"height_A": 0.55, "neighbours_A": {"N": [2.12, 2.15, 2.17], "Rh": [2.33, 2.39], "Si": [2.46]}, "next_atom_beyond_those_A": 2.67, "Voronoi_volume_A3": 11.7, "from_the_nearest_Rh_site_A": 1.91, "Bader_charge_e": 1.64}, "over_the_lowest_form_eV": {"r²SCAN": 2.8}}, {"form": "D", "Sc": {"height_A": -0.72, "neighbours_A": {"N": [2.28], "Rh": [2.46, 2.55, 2.56, 2.63, 2.86, 2.88, 2.91, 2.95], "Si": [2.73]}, "next_atom_beyond_those_A": 3.1, "Voronoi_volume_A3": 15.4, "from_the_nearest_Rh_site_A": 0.34, "Bader_charge_e": 1.62}, "Rh_atom_farthest_off_a_site": {"height_A": -1.51, "neighbours_A": {"Rh": [2.31, 2.32, 2.34, 2.4, 2.55, 2.65, 2.71]}, "next_atom_beyond_those_A": 3.08, "Voronoi_volume_A3": 13.4, "from_the_nearest_Rh_site_A": 1.23}, "Sc_to_that_A": 4.19, "host_atoms_well_off_their_sites": 3, "over_the_lowest_form_eV": {"r²SCAN": 4.1}}], "lowest_form_over_the_lowest_state_of_Sc_here_eV": {"r²SCAN": 0.0, "PBEsol": 0.0, "RPBE": 0.0}, "main_hops": [{"hop": 1, "between_forms": ["A", "C"], "atoms_that_move_A": [["Sc", 3.83]], "Sc_at_the_top": {"height_A": 0.91, "neighbours_A": {"N": [1.95, 2.06]}, "next_atom_beyond_those_A": 2.32, "Voronoi_volume_A3": 12.5, "Bader_charge_e": 1.76}, "top_over_its_two_ends_eV": {"r²SCAN": [4.5, 1.7]}, "top_over_the_lowest_form_eV": {"r²SCAN": 4.5}}, {"hop": 2, "between_forms": ["B", "D"], "atoms_that_move_A": [["Rh", 2.37], ["Rh", 1.19], ["Rh", 0.96]], "Rh_at_the_top": {"height_A": 0.6, "neighbours_A": {"N": [2.02, 2.24], "Si": [2.28, 2.32], "Sc": [2.38], "Rh": [2.4, 2.56]}, "next_atom_beyond_those_A": 2.83, "Voronoi_volume_A3": 13.8, "Bader_charge_e": -0.34}, "top_over_its_two_ends_eV": {"r²SCAN": [2.0, 0.44]}, "top_over_the_lowest_form_eV": {"r²SCAN": 4.54}}], "lowest_route_along_[-101]": {"hops_in_a_repeat": 16, "repeat_A": {"[-101]": 6.72, "[1-21]": 11.64}, "highest_hop": 2, "migration_barrier_eV": {"r²SCAN": 4.54, "PBEsol": 4.72, "RPBE": 4.04}}, "lowest_route_along_[1-21]": {"hops_in_a_repeat": 16, "repeat_A": {"[-101]": 6.72, "[1-21]": 11.64}, "highest_hop": 2, "migration_barrier_eV": {"r²SCAN": 4.54, "PBEsol": 4.72, "RPBE": 4.04}}}], "result": {"in the perfect crystal": {"carried_in_r²SCAN_by": "Sc in place of Rh, with one Rh vacancy", "activation_energy_eV": {"r²SCAN": 3.51, "PBEsol": 3.85, "RPBE": 3.25}}, "along [-101]": {"carried_in_r²SCAN_by": "Sc in place of Rh, with one Rh vacancy", "activation_energy_eV": {"r²SCAN": 2.95, "PBEsol": 3.1, "RPBE": 2.59}}, "along [1-21]": {"carried_in_r²SCAN_by": "Sc in place of Rh, with one Rh vacancy", "activation_energy_eV": {"r²SCAN": 2.95, "PBEsol": 3.1, "RPBE": 2.59}}, "segregation_energy_eV_negative_if_bound": {"r²SCAN": -1.53, "PBEsol": -1.56, "RPBE": -1.28}, "easiest_top_over_the_lowest_state_in_the_perfect_crystal_eV": {"r²SCAN": 1.42, "PBEsol": 1.54, "RPBE": 1.3}, "easiest_direction_less_the_perfect_crystal_eV": {"r²SCAN": -0.56, "PBEsol": -0.75, "RPBE": -0.66}, "agreement": "The methods agree on the sign. In r²SCAN, PBEsol and RPBE the activation energy is lower along the interface. They span 0.19 eV, or 25% of the largest.", "with_the_segregation_energy_counted": {"about": "That difference plus the segregation energy is the change in the activation energy of the flux of Sc, while it's dilute and in equilibrium with the perfect crystal. A strongly bound one soon fills its sites, and then gains less.", "easiest_direction_less_the_perfect_crystal_eV": {"r²SCAN": -2.09, "PBEsol": -2.31, "RPBE": -1.94}, "agreement": "The methods agree on the sign. In r²SCAN, PBEsol and RPBE that flux has a lower activation energy along the interface. They span 0.37 eV, or 16% of the largest."}, "log10_rates": {"about": "The common logarithm of (kT/h) exp(−E/kT), per second, with that activation energy as E. The prefactor is assumed, and entropies and correlation are left out, so it may be off by a few powers of ten.", "at_100_C": {"easiest direction": {"r²SCAN": -27.0, "PBEsol": -29.0, "RPBE": -22.1, "spread": 6.9}, "perfect crystal": {"r²SCAN": -34.5, "PBEsol": -39.1, "RPBE": -31.0, "spread": 8.1}}, "at_400_C": {"easiest direction": {"r²SCAN": -8.9, "PBEsol": -10.1, "RPBE": -6.2, "spread": 3.9}, "perfect crystal": {"r²SCAN": -13.1, "PBEsol": -15.7, "RPBE": -11.2, "spread": 4.5}}}}, "structures": {"of": "Sc in place of Rh, with one Rh vacancy, at the interface, relaxed in r²SCAN", "cell_A": [[13.4368, 0.0, 0.0], [-6.7184, 11.6366, 0.0], [0.0, 0.0, 22.7301]], "interface_at_z_A": 11.37, "symbols": "Si Si Si N N N N Si Si Si N N N N Si Si Si N N N N Si Si Si N N N N Si Si Si N N N N Si Si Si N N N N Rh Rh Rh Rh Rh Rh Rh Rh Rh Rh Rh Rh Rh Rh Rh Rh Rh Rh Rh Rh Rh Rh Rh Rh Rh Si Si Si N N N N Si Si Si N N N N Si Si Si N N N N Si Si Si N N N N Si Si Si N N N N Si Si Si N N N N Si Si Si N N N N Si Si Si N N N N Si Si Si N N N N Si Si Si N N N N Si Si Si N N N N Si Si Si N N N N Si Si Si N N N N Si Si Si N N N N Si Si Si N N N N Si Si Si N N N N Si Si Si N N N N Si Si Si N N N N Rh Rh Rh Rh Rh Rh Rh Rh Rh Rh Rh Rh Rh Rh Rh Rh Rh Rh Rh Rh Rh Rh Rh Rh Rh Rh Rh Rh Rh Rh Rh Rh Rh Rh Rh Rh Rh Rh Rh Rh Rh Rh Rh Rh Rh Rh Rh Rh Rh Rh Rh Rh Rh Rh Rh Rh Rh Rh Rh Rh Rh Rh Rh Rh Rh Rh Rh Rh Rh Rh Rh Rh Rh Rh Rh Rh Rh Rh Rh Rh Rh Rh Rh Rh Rh Rh Rh Rh Rh Rh Rh Rh Rh Rh Rh Rh Rh Rh Sc", "lowest_form_A": [[5.54, 6.32, 21.01], [5.15, 9.35, 21.0], [2.75, 7.55, 20.96], [4.5, 7.74, 21.07], [11.21, 1.06, 20.9], [6.91, 1.42, 20.9], [2.03, 9.16, 20.9], [-1.2, 10.26, 21.0], [5.16, 1.6, 20.96], [-4.02, 11.43, 21.01], [-2.27, 11.63, 21.07], [4.49, 4.95, 20.89], [0.19, 5.29, 20.89], [2.04, 1.4, 20.89], [-1.2, 2.49, 20.96], [-1.53, 5.52, 21.01], [9.48, 3.67, 21.0], [-2.23, 3.91, 21.07], [-2.25, 8.87, 20.9], [6.88, 9.14, 20.9], [8.8, 5.27, 20.9], [7.87, 1.4, 22.33], [1.57, 10.0, 22.33], [10.71, 0.25, 22.33], [8.96, 0.0, 22.29], [2.17, 6.68, 22.28], [6.59, 6.1, 22.42], [4.6, 10.22, 22.42], [1.18, 5.32, 22.3], [1.52, 2.25, 22.3], [4.01, 4.08, 22.3], [2.24, 3.88, 22.2], [-4.73, 10.64, 22.42], [-0.17, 10.3, 22.42], [4.7, 2.54, 22.28], [7.78, 9.15, 22.37], [8.34, 6.04, 22.37], [-2.68, 8.09, 22.37], [-4.48, 7.76, 22.28], [9.01, 2.75, 22.42], [-0.16, 2.42, 22.28], [-1.86, 6.54, 22.42], [-5.71, 11.63, 1.37], [-0.47, 2.35, 1.54], [-1.8, 4.59, 1.66], [-3.11, 6.84, 1.65], [-4.36, 9.4, 1.65], [3.65, 0.03, 1.66], [2.27, 2.32, 1.72], [0.87, 4.64, 1.72], [-0.51, 6.89, 1.37], [-1.77, 9.26, 1.48], [-0.43, 11.61, 1.4], [4.92, 2.31, 1.54], [3.58, 4.69, 1.72], [2.26, 6.99, 1.54], [0.9, 9.22, 1.62], [8.96, 0.0, 1.68], [7.53, 2.38, 1.62], [6.22, 4.76, 1.37], [4.87, 7.02, 1.66], [3.6, 9.34, 1.4], [11.73, 0.05, 1.62], [10.27, 2.33, 1.4], [8.9, 4.66, 1.48], [7.47, 7.04, 1.65], [6.3, 9.36, 1.48], [5.6, 6.35, 12.31], [5.2, 9.5, 12.32], [2.82, 7.53, 12.35], [4.59, 7.83, 12.38], [11.24, 1.24, 12.4], [6.79, 1.46, 12.37], [2.16, 9.11, 12.37], [-1.2, 10.28, 12.3], [5.13, 1.81, 12.29], [-4.04, 11.58, 12.23], [-2.27, 11.76, 12.24], [4.46, 5.01, 12.29], [0.14, 5.28, 12.26], [2.03, 1.56, 12.26], [-1.22, 2.62, 12.38], [-1.59, 5.59, 12.31], [9.28, 3.79, 12.34], [11.07, 3.99, 12.38], [-2.2, 8.87, 12.3], [6.94, 9.34, 12.24], [8.72, 5.4, 12.34], [7.88, 1.44, 13.67], [1.55, 10.06, 13.65], [10.69, 0.28, 13.68], [8.95, 0.05, 13.6], [2.24, 6.7, 13.76], [6.51, 6.38, 13.79], [4.71, 10.32, 13.75], [1.17, 5.33, 13.67], [1.5, 2.31, 13.71], [3.97, 4.15, 13.73], [2.22, 3.92, 13.51], [-4.49, 10.72, 13.7], [-0.2, 10.25, 13.72], [4.64, 2.56, 13.79], [7.94, 9.3, 13.66], [8.24, 6.26, 13.73], [-2.74, 8.01, 13.7], [-4.49, 7.86, 13.66], [8.87, 2.89, 13.75], [-0.21, 2.56, 13.79], [-2.02, 6.42, 13.76], [5.5, 6.4, 15.2], [5.19, 9.43, 15.17], [2.71, 7.62, 15.18], [4.46, 7.82, 15.15], [11.18, 1.08, 15.17], [6.93, 1.46, 15.16], [1.99, 9.22, 15.15], [-1.2, 10.26, 15.16], [5.19, 1.65, 15.17], [-3.98, 11.51, 15.16], [4.48, 0.05, 15.13], [4.46, 4.97, 15.18], [0.22, 5.35, 15.14], [2.0, 1.47, 15.16], [-1.23, 2.5, 15.2], [-1.54, 5.53, 15.18], [9.42, 3.74, 15.18], [11.17, 3.93, 15.16], [-2.23, 8.84, 15.16], [6.95, 9.26, 15.13], [8.72, 5.36, 15.17], [7.91, 1.45, 16.59], [1.52, 10.06, 16.59], [10.69, 0.22, 16.6], [8.95, 0.03, 16.59], [2.22, 6.77, 16.61], [6.49, 6.36, 16.64], [4.71, 10.26, 16.62], [1.19, 5.34, 16.59], [1.51, 2.31, 16.61], [3.98, 4.1, 16.61], [2.23, 3.92, 16.56], [-4.49, 10.65, 16.6], [-0.23, 10.24, 16.62], [4.71, 2.5, 16.62], [7.92, 9.22, 16.58], [8.24, 6.19, 16.62], [-2.74, 7.99, 16.6], [-4.48, 7.8, 16.6], [8.93, 2.89, 16.62], [-0.24, 2.48, 16.63], [-2.01, 6.38, 16.63], [5.52, 6.36, 18.09], [5.18, 9.39, 18.07], [2.72, 7.59, 18.06], [4.47, 7.78, 18.09], [11.2, 1.05, 18.05], [6.94, 1.46, 18.04], [1.99, 9.2, 18.04], [-1.2, 10.24, 18.07], [5.19, 1.63, 18.06], [-3.99, 11.46, 18.07], [4.47, 0.02, 18.08], [4.49, 4.93, 18.05], [0.21, 5.34, 18.04], [1.99, 1.43, 18.04], [-1.21, 2.48, 18.07], [-1.54, 5.52, 18.08], [9.44, 3.71, 18.07], [-2.25, 3.91, 18.09], [-2.23, 8.81, 18.05], [6.94, 9.22, 18.03], [8.72, 5.32, 18.05], [7.92, 1.44, 19.48], [1.52, 10.04, 19.48], [10.7, 0.19, 19.48], [8.96, 0.01, 19.51], [2.23, 6.74, 19.49], [6.51, 6.33, 19.54], [4.7, 10.22, 19.52], [1.2, 5.32, 19.47], [1.52, 2.28, 19.48], [3.99, 4.07, 19.48], [2.24, 3.89, 19.48], [-4.5, 10.61, 19.52], [-0.23, 10.23, 19.52], [4.7, 2.47, 19.5], [7.91, 9.18, 19.48], [8.26, 6.16, 19.5], [-2.74, 7.97, 19.49], [-4.48, 7.77, 19.51], [8.96, 2.86, 19.52], [-0.23, 2.46, 19.5], [-2.01, 6.37, 19.53], [-4.48, 10.87, 3.8], [0.88, 1.52, 3.76], [-0.46, 3.82, 3.83], [-1.77, 6.17, 3.8], [-3.1, 8.5, 3.75], [-1.77, 10.85, 3.8], [3.63, 1.54, 3.82], [2.25, 3.86, 3.89], [0.89, 6.2, 3.77], [-0.44, 8.5, 3.8], [0.89, 10.84, 3.79], [6.29, 1.51, 3.69], [4.95, 3.86, 3.76], [3.56, 6.23, 3.83], [2.25, 8.54, 3.69], [3.6, 10.84, 3.8], [8.96, 1.54, 3.8], [7.6, 3.86, 3.82], [6.25, 6.18, 3.8], [4.91, 8.53, 3.8], [6.28, 10.85, 3.82], [11.62, 1.54, 3.69], [10.3, 3.84, 3.8], [8.93, 6.16, 3.75], [7.61, 8.55, 3.75], [-3.13, 10.04, 5.95], [2.23, 0.76, 5.94], [0.89, 3.08, 6.05], [-0.42, 5.41, 5.96], [-1.78, 7.72, 5.96], [-0.46, 10.05, 5.98], [4.95, 0.75, 5.98], [3.59, 3.05, 6.05], [2.26, 5.4, 6.04], [0.91, 7.73, 5.98], [2.23, 10.05, 5.96], [7.63, 0.76, 5.95], [6.27, 3.06, 5.99], [4.93, 5.38, 5.96], [3.57, 7.74, 5.99], [4.93, 10.05, 6.0], [10.32, 0.74, 5.95], [8.98, 3.09, 5.98], [7.61, 5.4, 5.97], [6.28, 7.73, 5.97], [-5.82, 10.06, 5.97], [12.98, 0.75, 5.99], [11.66, 3.05, 6.0], [10.3, 5.4, 5.96], [-4.48, 7.72, 5.88], [-1.82, 9.3, 8.17], [3.54, -0.01, 8.09], [2.26, 2.27, 8.26], [0.93, 4.61, 8.21], [-0.42, 6.96, 8.14], [0.85, 9.27, 8.17], [6.29, 0.0, 8.13], [3.59, 4.56, 8.22], [2.24, 6.91, 8.28], [3.56, 9.24, 8.15], [8.98, -0.05, 8.13], [7.68, 2.32, 8.16], [6.27, 4.57, 8.15], [4.92, 6.88, 8.11], [6.27, 9.23, 8.17], [4.95, 11.54, 8.22], [10.36, 2.27, 8.16], [9.0, 4.63, 8.17], [7.65, 6.96, 8.14], [-4.47, 9.22, 8.12], [0.88, -0.03, 8.15], [-0.41, 2.29, 8.28], [-1.74, 4.63, 8.11], [-3.18, 6.97, 8.13], [-0.52, 8.56, 10.41], [-1.85, 11.06, 10.23], [4.93, 2.28, 8.27], [0.81, 6.2, 10.48], [2.12, 8.54, 10.36], [0.87, 10.83, 10.32], [6.48, 1.53, 10.32], [4.99, 3.74, 10.63], [3.47, 5.98, 10.52], [4.82, 8.34, 10.28], [3.58, 10.75, 10.35], [9.06, 1.48, 10.31], [7.74, 3.82, 10.37], [6.33, 6.12, 10.2], [7.6, 8.44, 10.45], [6.27, 10.69, 10.51], [11.65, 1.37, 10.38], [10.48, 3.81, 10.31], [8.98, 6.18, 10.46], [-3.14, 8.55, 10.47], [-4.53, 10.76, 10.17], [0.92, 1.38, 10.4], [-0.23, 3.79, 10.52], [-1.82, 6.25, 10.17], [2.42, 3.44, 11.06]], "top_of_the_easiest_route_A": [[5.54, 6.32, 21.01], [5.15, 9.35, 21.0], [2.75, 7.55, 20.96], [4.5, 7.74, 21.07], [11.21, 1.06, 20.9], [6.91, 1.42, 20.9], [2.03, 9.16, 20.9], [-1.2, 10.26, 21.0], [5.16, 1.6, 20.96], [-4.02, 11.43, 21.01], [-2.27, 11.63, 21.07], [4.49, 4.95, 20.89], [0.19, 5.29, 20.89], [2.04, 1.4, 20.89], [-1.2, 2.49, 20.96], [-1.53, 5.52, 21.01], [9.48, 3.67, 21.0], [-2.23, 3.91, 21.07], [-2.25, 8.87, 20.9], [6.88, 9.14, 20.9], [8.8, 5.27, 20.9], [7.87, 1.4, 22.33], [1.57, 10.0, 22.33], [10.71, 0.25, 22.33], [8.96, 0.0, 22.29], [2.17, 6.68, 22.28], [6.59, 6.1, 22.42], [4.6, 10.22, 22.42], [1.18, 5.32, 22.3], [1.52, 2.25, 22.3], [4.01, 4.08, 22.3], [2.24, 3.88, 22.2], [-4.73, 10.64, 22.42], [-0.17, 10.3, 22.42], [4.7, 2.54, 22.28], [7.78, 9.15, 22.37], [8.34, 6.04, 22.37], [-2.68, 8.09, 22.37], [-4.48, 7.76, 22.28], [9.01, 2.75, 22.42], [-0.16, 2.42, 22.28], [-1.86, 6.54, 22.42], [-5.71, 11.63, 1.37], [-0.47, 2.35, 1.54], [-1.8, 4.59, 1.66], [-3.11, 6.84, 1.65], [-4.36, 9.4, 1.65], [3.65, 0.03, 1.66], [2.27, 2.32, 1.72], [0.87, 4.64, 1.72], [-0.51, 6.89, 1.37], [-1.77, 9.26, 1.48], [-0.43, 11.61, 1.4], [4.92, 2.31, 1.54], [3.58, 4.69, 1.72], [2.26, 6.99, 1.54], [0.9, 9.22, 1.62], [8.96, 0.0, 1.68], [7.53, 2.38, 1.62], [6.22, 4.76, 1.37], [4.87, 7.02, 1.66], [3.6, 9.34, 1.4], [11.73, 0.05, 1.62], [10.27, 2.33, 1.4], [8.9, 4.66, 1.48], [7.47, 7.04, 1.65], [6.3, 9.36, 1.48], [5.6, 6.32, 12.32], [5.28, 9.44, 12.36], [2.8, 7.44, 12.37], [4.57, 7.78, 12.38], [11.18, 1.17, 12.37], [6.72, 1.26, 12.4], [2.1, 8.98, 12.4], [-1.15, 10.04, 12.32], [5.01, 1.45, 12.38], [-4.1, 11.1, 12.2], [-2.32, 11.4, 12.33], [4.52, 4.95, 12.29], [0.13, 5.23, 12.26], [2.04, 1.15, 12.16], [-1.22, 2.53, 12.35], [-1.6, 5.51, 12.3], [9.3, 3.58, 12.33], [11.06, 3.9, 12.38], [-2.18, 8.67, 12.29], [6.94, 9.19, 12.44], [8.57, 5.14, 12.35], [7.85, 1.31, 13.68], [1.56, 9.95, 13.68], [10.67, 0.19, 13.67], [8.93, -0.06, 13.61], [2.26, 6.57, 13.77], [6.5, 6.3, 13.8], [4.7, 10.24, 13.77], [1.19, 5.18, 13.66], [1.56, 2.14, 13.59], [3.96, 4.03, 13.66], [2.23, 3.77, 13.51], [-4.47, 10.46, 13.78], [-0.19, 10.11, 13.75], [4.61, 2.4, 13.77], [7.93, 9.07, 13.78], [8.2, 6.04, 13.76], [-2.73, 7.86, 13.71], [-4.48, 7.64, 13.62], [8.87, 2.74, 13.77], [-0.18, 2.42, 13.73], [-2.03, 6.29, 13.78], [5.49, 6.29, 15.2], [5.18, 9.33, 15.19], [2.71, 7.51, 15.18], [4.46, 7.72, 15.16], [11.18, 0.99, 15.16], [6.92, 1.37, 15.18], [2.0, 9.11, 15.17], [-1.2, 10.15, 15.17], [5.18, 1.56, 15.19], [-3.98, 11.38, 15.17], [4.48, -0.06, 15.15], [4.47, 4.85, 15.14], [0.22, 5.23, 15.14], [1.99, 1.34, 15.1], [-1.2, 2.39, 15.16], [-1.53, 5.42, 15.19], [9.43, 3.61, 15.18], [11.19, 3.81, 15.14], [-2.24, 8.73, 15.16], [6.93, 9.12, 15.22], [8.71, 5.22, 15.2], [7.91, 1.37, 16.61], [1.52, 9.98, 16.59], [10.7, 0.16, 16.6], [8.95, -0.04, 16.59], [2.22, 6.68, 16.63], [6.48, 6.28, 16.64], [4.71, 10.19, 16.63], [1.2, 5.25, 16.59], [1.53, 2.22, 16.56], [3.98, 4.03, 16.59], [2.23, 3.83, 16.56], [-4.49, 10.57, 16.63], [-0.23, 10.16, 16.62], [4.7, 2.42, 16.62], [7.92, 9.14, 16.64], [8.24, 6.1, 16.62], [-2.73, 7.9, 16.61], [-4.49, 7.71, 16.6], [8.94, 2.8, 16.64], [-0.22, 2.39, 16.6], [-2.0, 6.3, 16.63], [5.51, 6.31, 18.09], [5.18, 9.34, 18.08], [2.72, 7.54, 18.06], [4.47, 7.73, 18.09], [11.21, 1.0, 18.04], [6.94, 1.41, 18.05], [1.99, 9.14, 18.05], [-1.2, 10.19, 18.07], [5.18, 1.58, 18.07], [-3.99, 11.42, 18.08], [4.47, -0.03, 18.08], [4.49, 4.88, 18.03], [0.22, 5.29, 18.04], [2.0, 1.38, 18.02], [-1.2, 2.43, 18.05], [-1.53, 5.46, 18.09], [9.45, 3.66, 18.08], [-2.24, 3.85, 18.08], [-2.23, 8.76, 18.04], [6.93, 9.17, 18.07], [8.72, 5.26, 18.06], [7.92, 1.41, 19.48], [1.52, 10.02, 19.48], [10.7, 0.17, 19.48], [8.96, -0.01, 19.51], [2.23, 6.71, 19.5], [6.5, 6.3, 19.53], [4.69, 10.2, 19.52], [1.2, 5.29, 19.48], [1.52, 2.25, 19.46], [3.99, 4.05, 19.48], [2.24, 3.86, 19.48], [-4.5, 10.59, 19.54], [-0.23, 10.2, 19.52], [4.7, 2.45, 19.49], [7.91, 9.16, 19.5], [8.25, 6.13, 19.49], [-2.73, 7.95, 19.49], [-4.48, 7.75, 19.52], [8.96, 2.83, 19.53], [-0.23, 2.44, 19.48], [-2.01, 6.34, 19.53], [-4.47, 10.9, 3.8], [0.89, 1.56, 3.77], [-0.47, 3.87, 3.83], [-1.78, 6.22, 3.79], [-3.09, 8.55, 3.74], [-1.76, 10.9, 3.8], [3.63, 1.58, 3.82], [2.24, 3.9, 3.88], [0.88, 6.25, 3.75], [-0.45, 8.55, 3.81], [0.89, 10.88, 3.79], [6.28, 1.56, 3.71], [4.95, 3.91, 3.76], [3.56, 6.26, 3.82], [2.25, 8.58, 3.69], [3.6, 10.88, 3.8], [8.96, 1.6, 3.79], [7.6, 3.92, 3.81], [6.26, 6.23, 3.79], [4.92, 8.57, 3.79], [6.3, 10.89, 3.8], [11.63, 1.57, 3.7], [10.3, 3.89, 3.8], [8.93, 6.23, 3.77], [7.62, 8.6, 3.75], [-3.11, 10.13, 5.96], [2.23, 0.82, 5.96], [0.88, 3.14, 6.01], [-0.43, 5.48, 5.95], [-1.78, 7.8, 5.96], [-0.44, 10.13, 5.99], [4.96, 0.83, 5.99], [3.59, 3.12, 6.02], [2.26, 5.48, 6.01], [0.92, 7.81, 5.98], [2.23, 10.12, 5.96], [7.63, 0.83, 5.95], [6.28, 3.14, 5.99], [4.93, 5.45, 5.96], [3.57, 7.82, 5.97], [4.94, 10.12, 5.98], [10.31, 0.81, 5.95], [8.96, 3.15, 5.98], [7.61, 5.48, 5.99], [6.27, 7.82, 5.94], [-5.8, 10.14, 5.99], [12.99, 0.81, 5.98], [11.64, 3.12, 5.99], [10.3, 5.48, 5.97], [-4.47, 7.82, 5.91], [-1.8, 9.39, 8.17], [3.54, 0.07, 8.13], [2.22, 2.36, 8.18], [0.91, 4.71, 8.16], [-0.42, 7.05, 8.12], [0.85, 9.37, 8.2], [6.28, 0.1, 8.15], [4.92, 2.39, 8.28], [3.6, 4.69, 8.16], [2.23, 7.02, 8.26], [3.56, 9.35, 8.16], [8.95, 0.07, 8.12], [7.65, 2.44, 8.23], [6.29, 4.69, 8.15], [4.92, 7.02, 8.08], [6.29, 9.33, 8.2], [4.93, 11.66, 8.12], [10.32, 2.37, 8.15], [8.99, 4.76, 8.2], [7.65, 7.07, 8.11], [-4.47, 9.36, 8.22], [0.91, 0.03, 8.17], [-0.43, 2.37, 8.25], [-1.76, 4.73, 8.11], [-3.16, 7.08, 8.12], [-0.47, 8.63, 10.46], [-1.84, 11.08, 10.27], [3.54, 1.73, 10.51], [2.25, 3.93, 10.3], [0.83, 6.26, 10.54], [2.15, 8.68, 10.36], [0.89, 10.97, 10.33], [6.37, 1.66, 10.39], [4.98, 4.02, 10.48], [3.46, 6.17, 10.47], [4.84, 8.5, 10.31], [3.55, 10.9, 10.29], [8.99, 1.66, 10.38], [7.7, 4.03, 10.45], [6.3, 6.3, 10.16], [6.18, 10.92, 10.3], [11.63, 1.48, 10.34], [10.48, 3.9, 10.28], [-3.09, 8.7, 10.4], [-5.57, 9.08, 10.66], [0.93, 1.51, 10.41], [-0.3, 3.88, 10.51], [-1.81, 6.31, 10.2], [8.92, 6.45, 10.74]]}, "run_times": ["search for forms and paths on the learned potential PET-MAD, 46 runs (107 to 294 atoms): 2 to 7,739 s each on 8 vCPUs (AMD EPYC, AMD EPYC 9755, Intel Xeon).", "search for forms and paths on the learned potential PET-MAD, 5 runs (292 to 294 atoms): 83 to 32,890 s each on 16 vCPUs (AMD EPYC, AMD EPYC 9755).", "force constants on the learned potential PET-MAD, from which DFT's optimiser starts, 26 runs (292 to 294 atoms): 135 to 1,028 s each on 8 vCPUs (AMD EPYC, AMD EPYC 9755, Intel Xeon).", "r²SCAN relaxations of forms, paths and saddles in the DFT code, 45 runs (292 to 294 atoms): 14 to 573 s each on one H100.", "r²SCAN single point, with a search for lower electronic states, in the DFT code, 20 runs (107 to 294 atoms): 38 to 128 s each on one H100.", "PBEsol stresses of the perfect crystal, for its lattice, in the DFT code (1 atoms): 6 s on 16 vCPUs (AMD EPYC).", "PBEsol single point, with a search for lower electronic states, in the DFT code, 11 runs (107 to 294 atoms): 22 to 56 s each on one H100.", "RPBE stresses of the perfect crystal, for its lattice, in the DFT code (1 atoms): 5 s on 16 vCPUs (AMD EPYC).", "RPBE single point, with a search for lower electronic states, in the DFT code, 11 runs (107 to 294 atoms): 23 to 64 s each on one H100.", "r²SCAN single point, with a search for lower electronic states, in the DFT code (293 atoms): 112 s on one H200.", "PBEsol single point, with a search for lower electronic states, in the DFT code, 2 runs (108 to 293 atoms): 21 to 47 s each on one H200.", "RPBE single point, with a search for lower electronic states, in the DFT code, 2 runs (108 to 293 atoms): 22 to 56 s each on one H200.", "r²SCAN relaxations of forms, paths and saddles in the DFT code, 6 runs (107 to 108 atoms): 313 to 598 s each on 8 vCPUs (AMD EPYC 9755)."]}